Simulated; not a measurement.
{"formula": "CaMg30VO32", "space_group": "P4/mmm", "property": "magnetic ground state among collinear orders", "method": {"name": "r²SCAN+U (U = 1 eV on V)", "program": "dft", "known_error": "On oxides and halides with a U in our tests, it told rightly whether a magnet has a net moment or is an antiferromagnet in 158 of 184, missed measured ordered moments by 0.3 μB on average, and gave an order to 10 of 11 that really have none. Its competing phases and elements may have used any of our builds. Put on one zero, their energies agreed within 0.13 meV per atom in nine of ten, but about one magnetic run in fifty ended in another state."}, "notes": ["The moments are spins alone, and a site's is that within a sphere whose radius is about 0.4 of its atom's shortest bond.", "In our tests on oxides, the gap in r²SCAN with a U missed measured ones by 0.5 eV on average, and was about as often too wide as too narrow."], "caution": "Some of these results are doubtful; see the notes after them.", "structure": {"cell": {"a": 8.466, "c": 8.464}, "sites": [["Ca", "1a", 0, 0, 0], ["Mg", "1b", 0, 0, 0.5], ["Mg", "1d", 0.5, 0.5, 0.5], ["Mg", "2e", 0, 0.5, 0.5], ["Mg", "2f", 0, 0.5, 0], ["Mg", "4j", 0.2526, 0.2526, 0], ["Mg", "4k", 0.2503, 0.2503, 0.5], ["Mg", "8s", 0.2531, 0, 0.253], ["Mg", "8t", 0.2498, 0.5, 0.2507], ["V", "1c", 0.5, 0.5, 0], ["O", "2g", 0, 0, 0.2627], ["O", "2h", 0.5, 0.5, 0.2546], ["O", "4i", 0, 0.5, 0.2527], ["O", "4l", 0.2623, 0, 0], ["O", "4m", 0.252, 0, 0.5], ["O", "4n", 0.2473, 0.5, 0], ["O", "4o", 0.2502, 0.5, 0.5], ["O", "8r", 0.2501, 0.2501, 0.2498]], "relaxed_in": "r²SCAN+U (U = 1 eV on V)", "starting_structure": "a calculated one from the Materials Project"}, "values": {"magnetic_order": "ferromagnetic", "kind_of_order_is_decided_in_this_method": false, "net_moment_μB_per_formula_unit": 3.0, "magnetisation_T": 0.058, "site_moments_μB": {"V": 2.22}}, "ground_state": {"method": "r²SCAN+U", "program": "dft", "energy_above_hull_meV_per_atom": 20}, "notes_on_the_results": {"notes": ["The lowest calculated mixture of competing phases rests on the fitted energy of V, with which that metal's compounds are usually off by 0.1 eV for each of its atoms, and seldom by over 0.3. Alloys and other metal-rich compounds of V are left out in r²SCAN+U, and one of them might lower the mixture.", "The magnetic order is undecided, since the lowest states are too close to rank with confidence. One of them has opposed spins and no net moment, and the values are for another. The spins lie 8.5 Å or more apart and hardly couple, so they would be paramagnetic at all but the lowest temperatures.", "This is the lowest state found from seven collinear starts. With the full k-points, and relaxed only where that promised a gain, the best other state, in which the share of V–V pairs that are opposed is all at 8.47 Å, lies within 0.1 meV per V of it."]}}